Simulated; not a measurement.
{"series": "Ions by the loss of NHMe from MH3(NHMe), in the gas", "what_changes": "the central atom, M", "about": "These values are gathered from the members' own records, and the series may have further members that aren't given here. A pair of members is compared in the methods that have both. The methods disagree on it if two put it in opposite orders, each by more than any stated margin, and it's otherwise too close to tell if one is within that margin. Signs are counted likewise. A percentage is null where the mean size is within the margin. Agreement between methods doesn't show that they're right.", "quantities": [{"quantity": "the threshold at 0 K of dissociative attachment, with the electron on what is lost, in eV", "methods_and_checks": ["A threshold is the least energy that an electron has to bring for the parts at rest, with no barrier or resonance calculated, and a negative one means that the step gives out energy. Single points in PySCF, in a triple-zeta basis with diffuse functions (quadruple zeta for CCSD(T)), on ωB97X-D3(BJ) structures, with a shared spin–orbit shift and, unless the value is vertical, zero-point energy. A member may never have been made. Each ion has the lowest form that any start reached. Other isomers weren't searched for, and may lie lower. Thresholds of attachment aren't checked against measurements."], "members": [{"member": "e⁻ + SiH3(NHMe) → SiH3 + NHMe⁻", "ωB97M-V": 3.72, "PBE0-D3(BJ)": 3.6, "r²SCAN-D4": 3.47, "B2GP-PLYP-D3(BJ)": 3.68, "CCSD(T)": 3.64}, {"member": "e⁻ + GeH3(NHMe) → GeH3 + NHMe⁻", "ωB97M-V": 2.84, "PBE0-D3(BJ)": 2.86, "r²SCAN-D4": 2.73, "B2GP-PLYP-D3(BJ)": 2.93, "CCSD(T)": 2.87}, {"member": "e⁻ + SnH3(NHMe) → SnH3 + NHMe⁻", "ωB97M-V": 2.4, "PBE0-D3(BJ)": 2.4, "r²SCAN-D4": 2.29, "B2GP-PLYP-D3(BJ)": 2.46, "CCSD(T)": 2.42}], "agreement": {"margin": 0.05, "all methods": {"on_each_member's_sign": {"agree": 3, "disagree": 0}, "on_each_pair's_order": {"agree": 3, "disagree": 0}}, "PBE0-D3(BJ) against ωB97M-V": {"on_each_member's_sign": {"agree": 3, "disagree": 0}, "on_each_pair's_order": {"agree": 3, "disagree": 0}, "mean_difference": -0.0333, "mean_absolute_difference_as_percent_of_the_mean_size": 1.6, "mean_absolute_difference_in_changes_between_members_as_percent_of_their_mean_size": 10.6}, "r²SCAN-D4 against ωB97M-V": {"on_each_member's_sign": {"agree": 3, "disagree": 0}, "on_each_pair's_order": {"agree": 3, "disagree": 0}, "mean_difference": -0.157, "mean_absolute_difference_as_percent_of_the_mean_size": 5.2, "mean_absolute_difference_in_changes_between_members_as_percent_of_their_mean_size": 10.6}, "B2GP-PLYP-D3(BJ) against ωB97M-V": {"on_each_member's_sign": {"agree": 3, "disagree": 0}, "on_each_pair's_order": {"agree": 3, "disagree": 0}, "mean_difference": 0.0367, "mean_absolute_difference_as_percent_of_the_mean_size": 2.1, "mean_absolute_difference_in_changes_between_members_as_percent_of_their_mean_size": 9.8}, "CCSD(T) against ωB97M-V": {"on_each_member's_sign": {"agree": 3, "disagree": 0}, "on_each_pair's_order": {"agree": 3, "disagree": 0}, "mean_difference": -0.01, "mean_absolute_difference_as_percent_of_the_mean_size": 1.5, "mean_absolute_difference_in_changes_between_members_as_percent_of_their_mean_size": 8.3}}}, {"quantity": "the threshold at 0 K of dissociative ionisation, in eV", "methods_and_checks": ["A threshold is the least energy that an electron has to bring for the parts at rest, with no barrier or resonance calculated, and a negative one means that the step gives out energy. Single points in PySCF, in a triple-zeta basis with diffuse functions (quadruple zeta for CCSD(T)), on ωB97X-D3(BJ) structures, with a shared spin–orbit shift and, unless the value is vertical, zero-point energy. A member may never have been made. Each ion has the lowest form that any start reached. Other isomers weren't searched for, and may lie lower. The check that follows covers only the members that are marked as within it. On 16 measured thresholds of dissociative ionisation (of halomethanes, three hydrides and three carbonyls), ωB97M-V is off by a mean of 0.25 eV (2.1%), which passes the limit of 3% that was set beforehand, as do its trends."], "members": [{"member": "e⁻ + SiH3(NHMe) → SiH3⁺ + NHMe + 2 e⁻", "ωB97M-V": 12.08, "PBE0-D3(BJ)": 12.09, "r²SCAN-D4": 12.07, "B2GP-PLYP-D3(BJ)": 12.06, "CCSD(T)": 12.17}, {"member": "e⁻ + GeH3(NHMe) → GeH3⁺ + NHMe + 2 e⁻", "ωB97M-V": 11.13, "PBE0-D3(BJ)": 11.14, "r²SCAN-D4": 11.14, "B2GP-PLYP-D3(BJ)": 11.19, "CCSD(T)": 11.28}, {"member": "e⁻ + SnH3(NHMe) → SnH3⁺ + NHMe + 2 e⁻", "ωB97M-V": 10.35, "PBE0-D3(BJ)": 10.3, "r²SCAN-D4": 10.28, "B2GP-PLYP-D3(BJ)": 10.38, "CCSD(T)": 10.48}], "agreement": {"margin": 0.05, "all methods": {"on_each_member's_sign": {"agree": 3, "disagree": 0}, "on_each_pair's_order": {"agree": 3, "disagree": 0}}, "PBE0-D3(BJ) against ωB97M-V": {"on_each_member's_sign": {"agree": 3, "disagree": 0}, "on_each_pair's_order": {"agree": 3, "disagree": 0}, "mean_difference": -0.01, "mean_absolute_difference_as_percent_of_the_mean_size": 0.2, "mean_absolute_difference_in_changes_between_members_as_percent_of_their_mean_size": 3.5}, "r²SCAN-D4 against ωB97M-V": {"on_each_member's_sign": {"agree": 3, "disagree": 0}, "on_each_pair's_order": {"agree": 3, "disagree": 0}, "mean_difference": -0.0233, "mean_absolute_difference_as_percent_of_the_mean_size": 0.3, "mean_absolute_difference_in_changes_between_members_as_percent_of_their_mean_size": 4.6}, "B2GP-PLYP-D3(BJ) against ωB97M-V": {"on_each_member's_sign": {"agree": 3, "disagree": 0}, "on_each_pair's_order": {"agree": 3, "disagree": 0}, "mean_difference": 0.0233, "mean_absolute_difference_as_percent_of_the_mean_size": 0.3, "mean_absolute_difference_in_changes_between_members_as_percent_of_their_mean_size": 4.6}, "CCSD(T) against ωB97M-V": {"on_each_member's_sign": {"agree": 3, "disagree": 0}, "on_each_pair's_order": {"agree": 3, "disagree": 0}, "mean_difference": 0.123, "mean_absolute_difference_as_percent_of_the_mean_size": 1.1, "mean_absolute_difference_in_changes_between_members_as_percent_of_their_mean_size": 3.5}}}, {"quantity": "the threshold at 0 K of dissociative attachment, with the electron on what remains, in eV", "methods_and_checks": ["A threshold is the least energy that an electron has to bring for the parts at rest, with no barrier or resonance calculated, and a negative one means that the step gives out energy. Single points in PySCF, in a triple-zeta basis with diffuse functions (quadruple zeta for CCSD(T)), on ωB97X-D3(BJ) structures, with a shared spin–orbit shift and, unless the value is vertical, zero-point energy. A member may never have been made. Each ion has the lowest form that any start reached. Other isomers weren't searched for, and may lie lower. Thresholds of attachment aren't checked against measurements."], "members": [{"member": "e⁻ + SiH3(NHMe) → SiH3⁻ + NHMe", "ωB97M-V": 2.66, "PBE0-D3(BJ)": 2.56, "r²SCAN-D4": 2.46, "B2GP-PLYP-D3(BJ)": 2.8, "CCSD(T)": 2.7}, {"member": "e⁻ + GeH3(NHMe) → GeH3⁻ + NHMe", "ωB97M-V": 1.6, "PBE0-D3(BJ)": 1.55, "r²SCAN-D4": 1.41, "B2GP-PLYP-D3(BJ)": 1.76, "CCSD(T)": 1.7}, {"member": "e⁻ + SnH3(NHMe) → SnH3⁻ + NHMe", "ωB97M-V": 0.93, "PBE0-D3(BJ)": 0.84, "r²SCAN-D4": 0.7, "B2GP-PLYP-D3(BJ)": 1.0, "CCSD(T)": 0.97}], "agreement": {"margin": 0.05, "all methods": {"on_each_member's_sign": {"agree": 3, "disagree": 0}, "on_each_pair's_order": {"agree": 3, "disagree": 0}}, "PBE0-D3(BJ) against ωB97M-V": {"on_each_member's_sign": {"agree": 3, "disagree": 0}, "on_each_pair's_order": {"agree": 3, "disagree": 0}, "mean_difference": -0.08, "mean_absolute_difference_as_percent_of_the_mean_size": 4.6, "mean_absolute_difference_in_changes_between_members_as_percent_of_their_mean_size": 2.9}, "r²SCAN-D4 against ωB97M-V": {"on_each_member's_sign": {"agree": 3, "disagree": 0}, "on_each_pair's_order": {"agree": 3, "disagree": 0}, "mean_difference": -0.207, "mean_absolute_difference_as_percent_of_the_mean_size": 11.9, "mean_absolute_difference_in_changes_between_members_as_percent_of_their_mean_size": 2.3}, "B2GP-PLYP-D3(BJ) against ωB97M-V": {"on_each_member's_sign": {"agree": 3, "disagree": 0}, "on_each_pair's_order": {"agree": 3, "disagree": 0}, "mean_difference": 0.123, "mean_absolute_difference_as_percent_of_the_mean_size": 7.1, "mean_absolute_difference_in_changes_between_members_as_percent_of_their_mean_size": 5.2}, "CCSD(T) against ωB97M-V": {"on_each_member's_sign": {"agree": 3, "disagree": 0}, "on_each_pair's_order": {"agree": 3, "disagree": 0}, "mean_difference": 0.06, "mean_absolute_difference_as_percent_of_the_mean_size": 3.5, "mean_absolute_difference_in_changes_between_members_as_percent_of_their_mean_size": 3.5}}}]}